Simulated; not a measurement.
{"material": "amorphous SiO₂/largely crystalline HfO₂ with an oxide layer of 75% Ti and 25% Ce", "family": "dipole layers between amorphous silica and largely crystalline hafnia", "design": {"dopant": "Ti", "codopant": "Ce", "share": 25}, "added_cations_1e14_per_cm2": {"Ce": 1.81, "Ti": 5.44}, "method": "Learned potentials made this structure. NEP89 quenched the two films, and PET-MAD relaxed them, and then, with every mass set to 25 u, melted the middle of the stack at 5000 K, held it at 3200 K for 4.5 ps, cooled it to 1400 K in 9 ps and then to 100 K, and relaxed it. r²SCAN at 500 eV (PAW, Γ point, dipole correction) then relaxed it for up to 12 steps, towards 0.12 eV/Å. Atoms tagged 0 stayed where the potentials put them, and those tagged 2 moved as one body. The undoped stacks' and crystalline oxides' values were calculated beforehand in the DFT code, with the same PAW files. A threshold shift is the vacuum step of a blank, which is the same stack with a layer of HfO₂, less this stack's.", "check_against_measurements": "This method missed its check: for six elements, differences between mean shifts were 0.32 V off, where 0.25 was allowed and predicting no change gives 0.44. That supports a large change's direction, and not its size. The other quantities are unchecked. No measured shift was compared for Ce. Measured with Ti alone, in other stacks: about +0.25 V for 1 nm of its oxide (Maeng et al., Applied Physics Letters 96, 082905, 2010).", "limits": "There is no silicon channel, gate metal or fixed charge, and the layer was put at the interface by hand. The potentials have no explicit long-range electrostatics. PET-MAD's energies favour large dipoles more than r²SCAN's do, so it probably exaggerates differences between layers. The slab's free faces can set its gap. The melt's height is fixed by an assumed volume for each oxide, which the added thickness mostly repeats.", "note": "This is one small glass. Its step scatters from glass to glass by 0.6 to 1.2 V, depending on the layer, so only the mean of many is a prediction. A state's shares are as the DFT code divides it among the atoms, and another division would give other shares.", "zero_of_the_shifts": "The blank only adds HfO₂ to HfO₂, which should shift nothing, yet its vacuum step lies 0.26 ± 0.05 V from that of the stack with no layer, for an unknown cause. So the zero of these shifts is unsure by about that much, and those from the blank were mostly more negative than the measured ones.", "threshold_shift_of_all_cells_V": {"mean": -0.278, "standard_error": 0.061, "cells": 122, "mean_from_the_stack_with_no_layer": -0.015}, "r2SCAN": {"vacuum_step_hafnia_less_silica_eV": -2.191, "slab_gap_eV": 1.952, "highest_filled_state_shares": {"O": 0.94, "Si": 0.03, "Hf": 0.0, "Ti": 0.0, "Ce": 0.04}, "lowest_empty_state_shares": {"O": 0.04, "Si": 0.0, "Hf": 0.0, "Ti": 0.0, "Ce": 0.95}, "threshold_shift_V": 0.69, "largest_force_left_eV_per_angstrom": 0.409, "dopants": {"Ce": {"effective_coordination_number": 4.51, "oxygen_bond_angstrom": 2.184, "share_of_its_oxygens_on_Si": 0.6, "share_of_its_oxygens_on_Hf": 0.3}, "Ti": {"effective_coordination_number": 4.66, "oxygen_bond_angstrom": 1.891, "share_of_its_oxygens_on_Si": 0.27, "share_of_its_oxygens_on_Hf": 0.59}}, "Si_O_Si_bridges": 42, "oxygens_on_one_Si": 12, "O_O_bonds": 0}, "structure_from_the_learned_potentials": {"cell_angstrom": [10.5, 10.5, 29.0], "elements": "O Si O O O O Si O O O Si O O O Si O O Si O Si O Si O O O Si O Si Si O Si Si O O O O Si O O O O O Si O O O O O Si Si Si Si O O O O O O O O Si O O Si Si Si O O Si O Si O O Hf O Hf Hf Hf Hf O Hf O Hf Hf O O Hf O Hf O Hf O Hf O O Hf O O O Hf O Hf O O O O O O O O O O Hf O O O O O O O O O O O Hf Hf Hf O Hf O O Hf O O O O Hf O Hf O Hf O O O O Ti Ti O O Ce O O Ti Ti O O O O Ti O Ce O O O Ti O O O", "tags": "010100001001101001000101011101000010001111011110110101011011111010010011112211221221121212112222111112212221122121222111122212211112121112222121111111111111111111111111", "positions_angstrom": [[2.121, 7.28, 5.27], [6.456, 8.786, 9.99], [10.264, 1.556, 8.005], [4.659, 1.259, 12.422], [2.691, 8.242, 7.759], [8.355, 8.876, 6.824], [4.831, 10.38, 6.153], [0.05, 10.174, 6.044], [9.576, 4.914, 14.563], [6.27, 8.581, 8.392], [0.687, 0.964, 6.781], [2.44, 8.581, 11.775], [1.003, 2.676, 10.23], [10.127, 7.461, 5.641], [0.954, 8.347, 11.126], [0.096, 8.623, 8.056], [5.405, 4.219, 6.419], [5.695, 4.495, 9.875], [1.073, 3.748, 7.609], [0.381, 2.865, 8.764], [3.674, 9.359, 5.575], [8.452, 3.693, 10.062], [3.021, 3.514, 5.746], [7.848, 8.002, 10.536], [0.8, 4.905, 5.286], [3.982, 2.062, 11.191], [0.773, 5.696, 16.172], [8.333, 3.862, 14.385], [0.868, 6.426, 5.853], [4.738, 3.318, 10.48], [1.425, 3.586, 6.034], [3.498, 0.993, 8.376], [4.831, 1.484, 5.679], [4.603, 10.494, 7.746], [8.606, 2.317, 10.89], [6.742, 6.724, 6.662], [9.913, 8.779, 6.594], [4.023, 2.496, 7.978], [3.49, 1.02, 9.998], [0.856, 4.241, 12.681], [0.354, 1.692, 12.621], [8.612, 4.956, 11.068], [6.857, 8.356, 6.906], [4.059, 6.788, 12.733], [10.259, 7.54, 11.937], [9.592, 3.825, 8.968], [6.068, 5.418, 11.173], [1.055, 6.288, 7.472], [10.345, 1.711, 14.19], [7.411, 5.363, 12.075], [1.317, 7.613, 8.362], [8.652, 7.898, 12.003], [0.813, 2.128, 5.631], [0.27, 9.746, 10.688], [2.126, 0.716, 7.524], [4.676, 9.275, 12.924], [2.757, 2.706, 12.005], [6.137, 9.443, 5.91], [7.834, 6.748, 12.802], [1.35, 7.322, 9.915], [4.031, 8.204, 11.932], [10.265, 0.256, 14.761], [2.75, 5.132, 14.812], [5.452, 5.758, 7.033], [4.792, 0.18, 13.652], [3.242, 7.932, 6.241], [4.287, 6.706, 6.426], [5.036, 8.251, 10.638], [4.372, 2.923, 6.435], [5.309, 5.519, 8.639], [1.19, 2.889, 11.85], [6.869, 10.326, 10.29], [5.686, 8.988, 17.471], [9.402, 7.7, 19.716], [2.537, 3.485, 21.709], [4.288, 4.899, 22.195], [2.574, 0.632, 19.201], [5.964, 2.535, 19.687], [4.287, 10.146, 22.209], [6.042, 6.011, 21.915], [6.035, 5.863, 19.086], [9.536, 3.481, 21.713], [0.787, 4.896, 22.195], [2.705, 7.856, 19.719], [2.454, 6.1, 18.63], [2.537, 0.759, 21.913], [9.498, 0.542, 19.352], [4.286, 8.772, 23.68], [9.247, 5.551, 16.628], [7.784, 3.524, 23.668], [9.441, 4.014, 19.483], [4.424, 4.748, 20.092], [9.538, 2.23, 23.297], [2.537, 8.733, 21.725], [4.284, 3.527, 23.666], [0.788, 10.144, 22.209], [5.358, 5.003, 14.732], [9.914, 3.693, 17.543], [8.364, 2.223, 19.574], [2.591, 3.999, 19.453], [6.055, 0.796, 18.716], [7.789, 4.897, 22.198], [0.787, 6.331, 23.726], [7.884, 10.003, 20.124], [4.288, 1.088, 23.725], [6.035, 3.486, 21.711], [6.035, 8.734, 21.725], [0.777, 4.633, 20.149], [7.671, 4.869, 20.133], [0.788, 1.087, 23.727], [0.79, 3.525, 23.666], [10.025, 0.922, 17.424], [2.538, 7.478, 23.304], [4.12, 9.964, 20.122], [7.793, 6.33, 23.729], [9.537, 0.754, 21.918], [6.04, 0.759, 21.915], [9.595, 9.124, 18.369], [8.529, 9.383, 12.625], [7.279, 7.515, 19.489], [0.828, 10.414, 20.1], [9.539, 6.009, 21.911], [9.536, 8.73, 21.724], [4.288, 6.332, 23.724], [5.991, 9.173, 19.479], [7.786, 10.144, 22.211], [6.038, 2.235, 23.296], [2.269, 1.012, 17.243], [9.786, 9.591, 16.318], [3.858, 2.236, 19.526], [7.784, 9.858, 16.17], [2.538, 2.235, 23.294], [5.774, 7.626, 14.826], [2.536, 6.011, 21.91], [4.496, 5.366, 17.249], [1.193, 8.964, 15.901], [6.964, 7.945, 16.283], [7.788, 1.085, 23.73], [9.539, 7.477, 23.304], [0.788, 8.772, 23.68], [6.039, 7.48, 23.306], [4.727, 7.405, 19.572], [7.783, 8.771, 23.682], [1.121, 2.275, 19.164], [7.703, 4.097, 15.868], [2.835, 9.202, 16.27], [0.958, 2.345, 17.265], [2.658, 9.168, 18.201], [7.016, 3.742, 9.328], [8.857, 0.248, 11.025], [9.005, 7.553, 16.089], [3.304, 7.413, 15.956], [2.625, 5.688, 16.854], [4.384, 6.471, 14.491], [2.245, 3.816, 17.425], [0.818, 2.742, 15.113], [6.986, 6.12, 17.212], [3.883, 10.406, 15.08], [1.062, 4.589, 14.514], [7.322, 4.206, 13.195], [5.98, 0.698, 16.403], [6.202, 0.56, 14.323], [9.46, 5.999, 18.608], [8.856, 2.358, 14.188], [5.784, 4.305, 16.372], [6.246, 3.816, 18.306], [5.204, 2.613, 16.179], [0.806, 7.524, 20.099]]}, "structure_after_r2SCAN": {"cell_angstrom": [10.5, 10.5, 29.0], "elements": "O Si O O O O Si O O O Si O O O Si O O Si O Si O Si O O O Si O Si Si O Si Si O O O O Si O O O O O Si O O O O O Si Si Si Si O O O O O O O O Si O O Si Si Si O O Si O Si O O Hf O Hf Hf Hf Hf O Hf O Hf Hf O O Hf O Hf O Hf O Hf O O Hf O O O Hf O Hf O O O O O O O O O O Hf O O O O O O O O O O O Hf Hf Hf O Hf O O Hf O O O O Hf O Hf O Hf O O O O Ti Ti O O Ce O O Ti Ti O O O O Ti O Ce O O O Ti O O O", "tags": "010100001001101001000101011101000010001111011110110101011011111010010011112211221221121212112222111112212221122121222111122212211112121112222121111111111111111111111111", "positions_angstrom": [[2.121, 7.28, 5.27], [6.409, 8.769, 10.0], [10.264, 1.556, 8.005], [4.999, 1.497, 12.285], [2.691, 8.242, 7.759], [8.355, 8.876, 6.824], [4.831, 10.38, 6.153], [0.05, 10.174, 6.044], [9.945, 4.986, 14.309], [6.27, 8.581, 8.392], [0.687, 0.964, 6.781], [2.28, 8.687, 11.751], [1.125, 2.83, 10.177], [10.127, 7.461, 5.641], [0.79, 8.378, 11.13], [0.096, 8.623, 8.056], [5.405, 4.219, 6.419], [5.592, 4.464, 9.868], [1.073, 3.748, 7.609], [0.381, 2.865, 8.764], [3.674, 9.359, 5.575], [8.359, 3.606, 9.961], [3.021, 3.514, 5.746], [7.674, 7.856, 10.611], [0.8, 4.905, 5.286], [3.986, 2.051, 11.15], [1.105, 6.061, 15.818], [8.609, 4.052, 14.374], [0.868, 6.426, 5.853], [4.459, 3.428, 10.424], [1.425, 3.586, 6.034], [3.498, 0.993, 8.376], [4.831, 1.484, 5.679], [4.603, 10.494, 7.746], [8.535, 2.229, 10.77], [6.742, 6.724, 6.662], [9.913, 8.779, 6.594], [4.023, 2.496, 7.978], [3.537, 0.965, 9.993], [1.384, 4.489, 12.462], [0.112, 2.189, 12.567], [8.531, 4.87, 10.964], [6.857, 8.356, 6.906], [4.06, 7.01, 12.636], [10.167, 7.438, 11.896], [9.534, 3.767, 8.916], [5.999, 5.253, 11.25], [1.055, 6.288, 7.472], [10.489, 1.964, 14.188], [7.392, 5.197, 12.061], [1.317, 7.613, 8.362], [8.556, 7.74, 12.011], [0.813, 2.128, 5.631], [-0.018, 9.759, 10.856], [2.126, 0.716, 7.524], [4.433, 9.562, 12.792], [2.687, 2.273, 12.098], [6.137, 9.443, 5.91], [7.832, 6.543, 12.831], [1.288, 7.387, 9.924], [3.886, 8.406, 11.828], [10.472, 0.416, 14.448], [3.104, 5.333, 14.661], [5.452, 5.758, 7.033], [5.033, 0.362, 13.468], [3.242, 7.932, 6.241], [4.287, 6.706, 6.426], [4.905, 8.377, 10.556], [4.372, 2.923, 6.435], [5.309, 5.519, 8.639], [1.295, 3.013, 11.774], [6.869, 10.257, 10.449], [6.016, 9.376, 17.208], [9.786, 8.057, 19.513], [2.915, 3.925, 21.462], [4.666, 5.339, 21.948], [2.967, 1.047, 19.022], [6.428, 2.89, 19.429], [4.665, 10.586, 21.961], [6.42, 6.451, 21.668], [6.432, 6.303, 18.976], [9.914, 3.921, 21.466], [1.165, 5.336, 21.948], [3.057, 8.205, 19.502], [2.802, 6.498, 18.396], [2.915, 1.199, 21.665], [9.9, 0.937, 19.098], [4.664, 9.212, 23.433], [9.691, 5.916, 16.366], [8.161, 3.963, 23.421], [9.836, 4.411, 19.235], [4.74, 5.252, 19.867], [9.916, 2.67, 23.05], [2.914, 9.173, 21.478], [4.662, 3.967, 23.419], [1.166, 10.584, 21.961], [5.756, 5.394, 14.48], [10.269, 4.063, 17.31], [8.71, 2.628, 19.324], [2.978, 4.406, 19.23], [6.44, 1.201, 18.397], [8.167, 5.337, 21.951], [1.165, 6.771, 23.479], [8.244, 10.467, 19.871], [4.666, 1.528, 23.478], [6.412, 3.926, 21.464], [6.413, 9.174, 21.478], [1.153, 5.038, 19.904], [8.078, 5.287, 19.899], [1.166, 1.526, 23.48], [1.168, 3.965, 23.419], [10.393, 1.254, 17.158], [2.916, 7.918, 23.057], [4.554, 10.443, 19.887], [8.171, 6.77, 23.482], [9.915, 1.194, 21.67], [6.417, 1.199, 21.668], [9.987, 9.48, 18.178], [8.39, 9.109, 12.852], [7.672, 7.941, 19.335], [1.208, 10.773, 19.87], [9.917, 6.449, 21.664], [9.914, 9.17, 21.476], [4.665, 6.772, 23.477], [6.369, 9.604, 19.212], [8.164, 10.584, 21.963], [6.416, 2.674, 23.048], [2.674, 1.423, 17.088], [10.129, 9.84, 16.118], [4.232, 2.671, 19.299], [8.146, 10.189, 16.017], [2.916, 2.675, 23.047], [5.963, 8.04, 14.567], [2.914, 6.451, 21.663], [4.676, 5.601, 16.898], [1.576, 9.394, 15.752], [7.232, 8.302, 15.976], [8.166, 1.525, 23.483], [9.917, 7.917, 23.057], [1.166, 9.212, 23.433], [6.417, 7.92, 23.059], [5.102, 7.848, 19.353], [8.161, 9.211, 23.435], [1.39, 2.619, 18.981], [8.041, 4.697, 15.752], [3.233, 9.547, 16.125], [1.312, 2.689, 17.078], [3.048, 9.556, 18.03], [6.87, 3.624, 9.329], [8.644, 0.3, 11.566], [9.302, 7.872, 15.85], [3.58, 7.745, 15.77], [2.907, 6.052, 16.615], [4.652, 6.782, 14.318], [2.5, 4.189, 17.241], [1.129, 2.933, 14.944], [7.062, 6.625, 17.063], [4.272, 10.792, 14.99], [1.444, 4.783, 14.275], [7.558, 4.019, 13.172], [6.401, 1.032, 16.088], [6.554, 0.511, 13.984], [9.802, 6.388, 18.334], [9.017, 2.512, 14.621], [6.104, 4.72, 16.156], [6.547, 4.254, 18.117], [5.772, 2.988, 15.817], [1.173, 7.852, 19.928]]}, "run_times": ["melt and quench of 2 cells with the learned potential PET-MAD, 64 runs (168 atoms): 2,931 to 5,860 s each on 4 vCPUs (AMD EPYC).", "r²SCAN relaxation, 128 runs (168 atoms): 215 to 11,271 s each on 16 vCPUs (AMD EPYC, Intel Xeon).", "HSE06 single point, 4 runs (168 atoms): 455 to 694 s each on 16 vCPUs (AMD EPYC)."]}